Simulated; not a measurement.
{"formula": "CaNiCrO(PO4)2", "space_group": "Pnma", "property": "electric field gradients and quadrupole couplings", "method": {"name": "r²SCAN+U (U = 2.4 eV on Ni and 1 eV on Cr)", "program": "our DFT code", "known_error": "In our tests on 74 crystals, none a known magnet or with a U, 83 quadrupole couplings lay typically 10% from the measured ones, but small ones can be far off, and in four salts with nearly degenerate d orbitals Fe's Mössbauer splittings were mostly 1.6 to 3 times too large."}, "notes": ["The gradients are for atoms at rest. Vzz is the tensor's principal value of largest size. A coupling is the size of eQVzz/h, for the isotope's tabulated quadrupole moment Q (Stone, IAEA, INDC(NDS)-0833, 2021). A site's number counts its element's sites in the structure's order.", "The gradient at Ni is less sure than the known error says. In our repeats of gradients over 0.3 × 10²¹ V/m² that passed our other checks, our DFT code's and VASP's sizes differed by over a quarter at 17 of 48 sites of Ni and 12 of 44 of Ir, against 4% of all others.", "The gradients are those of the magnetic state, whose order, uneven filling of the orbitals or slight distortion can give a site a gradient or an asymmetry that the structure's symmetry forbids. Where it makes a site's atoms differ, the largest is given. An NQR line leaves out the hyperfine field of that order, which would split it.", "The remaining notes are on the crystal's structure and ground state.", "In our tests on oxides, the gap in r²SCAN with a U missed measured ones by 0.5 eV on average, and was about as often too wide as too narrow.", "r²SCAN+U can choose the wrong magnetic order, or give one to a crystal that really has none."], "caution": "Some of these results are doubtful; see the notes after them.", "structure": {"cell": {"a": 13.992, "b": 6.394, "c": 7.418}, "sites": [["Ca", "4c", 0.2203, 0.25, 0.1281], ["Ni", "4a", 0, 0, 0], ["Cr", "4c", 0.115, 0.25, 0.6565], ["P", "4c", 0.3043, 0.25, 0.6039], ["P", "4c", 0.44, 0.25, 0.1509], ["O", "4c", 0.0139, 0.25, 0.4983], ["O", "4c", 0.0537, 0.25, 0.8538], ["O", "4c", 0.2252, 0.25, 0.4569], ["O", "4c", 0.2407, 0.25, 0.7781], ["O", "4c", 0.4928, 0.25, 0.3311], ["O", "8d", 0.1282, 0.561, 0.6383], ["O", "8d", 0.135, 0.5525, 0.0976]], "relaxed_in": "r²SCAN+U (U = 2.4 eV on Ni and 1 eV on Cr)", "starting_structure": "a calculated one from the Materials Project"}, "values": {"sites": {"Ca": {"Vzz_1e21_V_per_m2": -2.62, "asymmetry": 0.89, "isotope": "43Ca", "quadrupole_coupling_size_MHz": 2.59, "highest_NQR_line_MHz": 0.507}, "Ni": {"Vzz_1e21_V_per_m2": 1.35, "asymmetry": 0.78, "isotope": "61Ni", "quadrupole_coupling_size_MHz": 5.3, "highest_NQR_line_MHz": 2.91}, "Cr": {"Vzz_1e21_V_per_m2": 4.06, "asymmetry": 0.81, "isotope": "53Cr", "quadrupole_coupling_size_MHz": 14.7, "highest_NQR_line_MHz": 8.13}, "P1": {"Vzz_1e21_V_per_m2": 2.17, "asymmetry": 0.31}, "P2": {"Vzz_1e21_V_per_m2": -0.69, "asymmetry": 0.36}, "O1": {"Vzz_1e21_V_per_m2": 11.0, "asymmetry": 0.19, "Vzz_axis": "towards a neighbouring P", "isotope": "17O", "quadrupole_coupling_size_MHz": 6.82, "highest_NQR_line_MHz": 2.03}, "O2": {"Vzz_1e21_V_per_m2": -4.49, "asymmetry": 0.86, "Vzz_axis": "along b", "isotope": "17O", "quadrupole_coupling_size_MHz": 2.78, "highest_NQR_line_MHz": 0.751}, "O3": {"Vzz_1e21_V_per_m2": -7.6, "asymmetry": 0.98, "isotope": "17O", "quadrupole_coupling_size_MHz": 4.71, "highest_NQR_line_MHz": 1.25}, "O4": {"Vzz_1e21_V_per_m2": -8.09, "asymmetry": 0.82, "Vzz_axis": "along b", "isotope": "17O", "quadrupole_coupling_size_MHz": 5.01, "highest_NQR_line_MHz": 1.36}, "O5": {"Vzz_1e21_V_per_m2": 7.93, "asymmetry": 0.88, "Vzz_axis": "towards a neighbouring P", "isotope": "17O", "quadrupole_coupling_size_MHz": 4.91, "highest_NQR_line_MHz": 1.32}, "O6": {"Vzz_1e21_V_per_m2": 9.5, "asymmetry": 0.55, "Vzz_axis": "towards a neighbouring P", "isotope": "17O", "quadrupole_coupling_size_MHz": 5.88, "highest_NQR_line_MHz": 1.68}, "O7": {"Vzz_1e21_V_per_m2": 8.62, "asymmetry": 0.35, "Vzz_axis": "towards a neighbouring P", "isotope": "17O", "quadrupole_coupling_size_MHz": 5.33, "highest_NQR_line_MHz": 1.56}}}, "ground_state": {"method": "r²SCAN+U", "program": "our DFT code", "energy_above_hull_meV_per_atom": 6, "magnetic_order": "ferrimagnetic"}, "notes_on_the_results": {"notes": ["By Löwdin's projections, O1's p orbital along the axis of Vzz holds 1.53 electrons, and the two across it 1.78 each on average; O6's p orbital along the axis of Vzz holds 1.55 electrons, and the two across it 1.78 each on average; O7's p orbital along the axis of Vzz holds 1.58 electrons, and the two across it 1.78 each on average. These counts move charge from anions to cations, so they compare only between sites with like neighbours, and to about 0.03 electron. In our tests such counts followed large changes of a gradient, but not always those of about 10%.", "Where the asymmetry is near 1, Vzz's sign and axis say little.", "The remaining notes are on the crystal's structure and ground state.", "The electrons with a U may settle in several states, and this is the lowest that a search found in this cell."]}, "run_times": {"this_property": ["Our DFT code, r²SCAN+U single point with electric field gradients (56 atoms, 64 k-points, spin-polarised): 1.9 min on 16 vCPUs (AMD EPYC).", "Our DFT code, r²SCAN+U single point (56 atoms, 64 k-points, spin-polarised): 2.4 min on 16 vCPUs (AMD EPYC).", "Together these used 69 vCPU-minutes."]}}